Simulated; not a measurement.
{"formula": "Mg3Rh7P4", "space_group": "C2/m", "property": "relaxed structure and formation energy", "method": {"name": "r²SCAN", "program": "dft", "known_error": "On compounds other than oxides and halides in our tests, it missed measured formation enthalpies by 0.06 eV per atom and volumes by 1.6% on average. Its competing phases and elements may have used any of our builds. Put on one zero, their energies agreed within 0.13 meV per atom in nine of ten, but about one magnetic run in fifty ended in another state."}, "notes": ["A learned potential took the relaxation's first steps, and DFT finished it. No distortion of lower symmetry was looked for, except any that an order of spins or orbitals brings, so the crystal may be unstable against one.", "The hull is built from a list of measured and predicted phases of these elements, in the same method. Most of those were relaxed by a learned potential and then loosely by DFT, which in a few left the potential's cell as it was.", "In our tests the cohesive energies of 22 transition metals missed by 0.4 eV per atom on average, and a compound carries its elements' errors in proportion.", "The states at the Fermi level are averaged over about 0.1 eV.", "A label such as Mg1 counts that element's sites, in the structure's order.", "The formation energy is relative to hcp Mg, fcc Rh and black P (measured enthalpies usually start from red P or else from white P, which lies higher).", "Our list of phases has no other structure of this formula, so none was compared."], "structure": {"cell": {"a": 14.667, "b": 3.838, "c": 8.67, "beta": 123.96}, "sites": [["Mg", "2a", 0, 0, 0], ["Mg", "4i", 0.3402, 0, 0.3454], ["Rh", "2c", 0, 0, 0.5], ["Rh", "4i", 0.1694, 0, 0.4196], ["Rh", "4i", 0.2944, 0, 0.944], ["Rh", "4i", 0.4926, 0, 0.7395], ["P", "4i", 0.1075, 0, 0.8311], ["P", "4i", 0.3305, 0, 0.7247]], "relaxed_in": "r²SCAN", "before_relaxation": {"source": "a calculated one from the Alexandria database", "space_group": "C2/m", "cell": {"a": 14.867, "b": 3.876, "c": 8.7, "beta": 124.29}, "sites": [["Mg", "2a", 0, 0, 0], ["Mg", "4i", 0.3405, 0, 0.3455], ["Rh", "2c", 0, 0, 0.5], ["Rh", "4i", 0.1694, 0, 0.4196], ["Rh", "4i", 0.2933, 0, 0.9431], ["Rh", "4i", 0.4928, 0, 0.7411], ["P", "4i", 0.1073, 0, 0.833], ["P", "4i", 0.3312, 0, 0.7257]]}}, "values": {"formation_energy_eV_per_atom": -0.775, "energy_above_hull_meV_per_atom": 42, "cohesive_energy_eV_per_atom": 4.83, "band_gap_eV": 0.0, "states_at_fermi_level_per_eV_per_atom": 0.43, "unenhanced_sommerfeld_coefficient_mJ_per_K2_per_mol_of_atoms": 1.01, "density_g_per_cm3": 7.52, "volume_Å3_per_atom": 14.46, "magnetic_order": "none", "dimensions_of_bonding": 3, "is_polar": false, "nearest_neighbours_Å": {"Rh–P": 2.24, "Mg–P": 2.69, "Mg–Rh": 2.73}, "neighbours": {"Mg1": "6 P (2 at 2.69 and 4 at 2.99 Å) and 4 Rh at 2.92 Å [MgP₆ octahedron, uneven bonds, angles 80 to 100°]", "Mg2": "10 Rh at 2.73 to 3.15 Å and 4 P (2 at 2.82 and 2 at 2.94 Å) [1 more P at 3.37 Å]", "Rh1": "2 P at 2.38 Å (180° apart), 4 Mg at 2.73 Å and 6 Rh (4 at 2.87 and 2 at 2.93 Å)", "Rh2": "3 P (2 at 2.29 and 1 at 2.37 Å), 5 Rh (2 at 2.74, 2 at 2.75 and 1 at 2.93 Å) and 3 Mg (2 at 2.86 and 1 at 2.91 Å)", "Rh3": "4 P (1 at 2.24, 1 at 2.34 and 2 at 2.53 Å), 3 Rh at 2.78 Å and 3 Mg (2 at 2.89 and 1 at 3.15 Å) [RhP₄ tetrahedron, uneven bonds, angles 98 to 115°]", "Rh4": "3 P (1 at 2.31 and 2 at 2.38 Å), 5 Rh (2 at 2.75, 1 at 2.78 and 2 at 2.87 Å) and 4 Mg (1 at 2.85, 2 at 2.92 and 1 at 2.93 Å)", "P1": "6 Rh (1 at 2.34, 3 at 2.38 and 2 at 2.53 Å) and 3 Mg (1 at 2.69 and 2 at 2.82 Å)", "P2": "5 Rh at 2.24 to 2.37 Å and 4 Mg (2 at 2.94 and 2 at 2.99 Å)"}, "shortest_distances_of_other_pairs_Å": {"Mg–Mg": 3.84}, "lowest_mixture_of_other_formulas": [{"formula": "Mg4Rh4P3", "space_group": "C2/c", "share_of_atoms": 0.393, "formation_energy_eV_per_atom": -0.817, "structure_is_from": "our own calculations"}, {"formula": "Rh2P", "space_group": "Fm-3m", "share_of_atoms": 0.321, "formation_energy_eV_per_atom": -0.844, "structure_is_from": "the Materials Project"}, {"formula": "MgRh2P", "space_group": "Pnma", "share_of_atoms": 0.286, "formation_energy_eV_per_atom": -0.785, "structure_is_from": "OQMD"}], "energy_above_that_mixture_meV_per_atom": 42}, "notes_on_the_results": {"notes": ["Through its 6 P, Mg1 shares edges with 4 Mg and 10 Rh, and corners with 8 Mg (Mg–P–Mg 136 to 145°) and 12 Rh. Through its 4 P, Mg2 shares edges with 3 Mg and 5 Rh, and corners with 4 Mg (Mg–P–Mg 136 to 145°) and 12 Rh. Through its 2 to 4 P, each Rh shares edges with 0 to 5 Mg and 0 to 3 Rh, and corners with 3 to 8 Mg and 8 to 13 Rh (Rh–P–Rh 73 to 149°).", "No lower state came from starting with parallel or opposed spins."]}, "run_times": {"relaxation_and_ground_state": ["The learned potential PET-MAD, first guess at the structure, which DFT may not use (14 atoms): 15 s on 4 vCPUs (AMD EPYC).", "r²SCAN single point, 3 runs (14 atoms): from 21 s (160 k-points, light settings) to 25 s (192 k-points, light settings) on 4 vCPUs (Intel Xeon), summing to 70 s.", "r²SCAN single point, 8 runs: from 7 s (14 atoms, 160 k-points, spin-polarised, light settings) to 65 s (28 atoms, 96 k-points, spin-polarised, light settings) on 16 vCPUs (Intel Xeon), summing to 3.4 min.", "r²SCAN relaxation (14 atoms, 200 k-points, 6 steps): 16 s on 16 vCPUs (Intel Xeon).", "r²SCAN single point with band energies (14 atoms, 240 k-points, bands at 315 k-points): 22 s on 16 vCPUs (Intel Xeon).", "Together these used 70 vCPU-minutes."]}}